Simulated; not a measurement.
{"formula": "Sr2Bi2O2S3", "space_group": "C2/m", "property": "elastic stiffness", "method": {"name": "r²SCAN, from the stresses under strains of about 1% with the atoms relaxed, at 0 K", "program": "dft", "known_error": "In our tests of r²SCAN on semiconductors and insulators without moments, the bulk modulus was typically 6% from the measured one (167 crystals), and the shear modulus 4%, mostly too high (57)."}, "notes": ["The constants are the independent ones, in Voigt's notation, with x along a and y in the plane of a and b.", "The first three moduli are a polycrystal's, as Hill's means of Reuss's and Voigt's bounds, and they give the sound speeds and the Debye temperature. The hydrostatic bulk modulus is a single crystal's, in the limit of zero pressure. The minimum conductivity is Cahill's estimate of what vibrations alone would carry in the same solid fully disordered, at high temperature, and isn't the crystal's.", "An elastically stable crystal can still have unstable vibrations.", "The values leave out spin–orbit coupling.", "The remaining notes are on the crystal's structure and ground state.", "Without spin–orbit coupling, the gap in r²SCAN of a compound of Pb, Bi or Po can be far wider than the real one, as it is in PbTe and Bi₂Te₃.", "With spin–orbit coupling a gap in r²SCAN is usually too narrow, so it needn't be nearer the real one than the gap without."], "structure": {"cell": {"a": 13.143, "b": 3.981, "c": 9.514, "beta": 124.19}, "sites": [["Sr", "4i", 0.0981, 0, 0.3913], ["Bi", "4i", 0.3079, 0, 0.8642], ["O", "4i", 0.313, 0, 0.6509], ["S", "2a", 0, 0, 0], ["S", "4i", 0.3705, 0, 0.2865]], "relaxed_in": "r²SCAN", "starting_structure": "a calculated one, made by putting other elements into a structure from the Materials Project or the Crystallography Open Database and relaxing it with the learned potential PET-OMat"}, "values": {"bulk_modulus_GPa": 49.0, "shear_modulus_GPa": 24.6, "young_modulus_GPa": 63.2, "poisson_ratio": 0.28, "elastically_stable": true, "elastic_constants_GPa": {"C11": 77.6, "C12": 35.5, "C13": 31.3, "C22": 112, "C23": 25.7, "C33": 83.7, "C44": 16.7, "C55": 31.4, "C66": 20.7, "C15": 5.6, "C25": 10.2, "C35": 12.7, "C46": 0.5}, "density_g_per_cm3": 5.82, "hydrostatic_bulk_modulus_GPa": 47.1, "bulk_modulus_bounds_GPa": [47.1, 50.9], "shear_modulus_bounds_GPa": [23.4, 25.8], "universal_anisotropy_index": 0.59, "bulk_over_shear_modulus": 1.99, "young_moduli_along_x_y_z_GPa": [59.4, 92.4, 66.7], "linear_compressibilities_along_x_y_z_per_TPa": [7.55, 5.19, 8.52], "longitudinal_sound_speed_km_per_s": 3.75, "transverse_sound_speed_km_per_s": 2.06, "mean_sound_speed_km_per_s": 2.29, "debye_temperature_K": 240, "minimum_lattice_thermal_conductivity_W_per_m_K": 0.54}, "ground_state": {"method": "r²SCAN", "program": "dft", "energy_above_hull_meV_per_atom": 0, "magnetic_order": "none"}, "run_times": {"this_property": ["r²SCAN relaxation in a fixed cell for the elastic constants, 9 runs (9 atoms, 108 k-points): from 10 s (5 steps) to 21 s (6 steps) on 16 vCPUs (AMD EPYC), summing to 2.1 min."]}}